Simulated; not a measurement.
{"formula": "Y3C", "space_group": "Immm", "property": "plasma frequency and Fermi velocity", "method": {"name": "r²SCAN+rVV10", "program": "The DFT code and BoltzTraP2 26.3.1", "known_error": "In our tests on 28 metals, its plasma frequencies missed the measured ones by 13% in the median and were mostly too high, most of all in the magnets Fe and FeSn, at 1.7 and 2.6 times the measured."}, "notes": ["BoltzTraP2 interpolated the bands from 460 irreducible k-points. The sums over the Fermi surface are at 300 K, without spin–orbit coupling. The plasma frequency is Drude's, unscreened. All electrons are taken to have one mean free path λ, which isn't calculated. Correlations that make electrons heavier are left out.", "These are the figures of the magnetic order that is given, and can change much with that order.", "The remaining notes are on the crystal's structure and ground state.", "r²SCAN+rVV10 can give a metal moments that are too large, or that the real one lacks, and can choose the wrong order."], "structure": {"cell": {"a": 3.63, "b": 5.02, "c": 11.316}, "sites": [["Y", "2a", 0, 0, 0], ["Y", "4i", 0, 0, 0.3515], ["C", "2d", 0.5, 0, 0.5]], "relaxed_in": "r²SCAN+rVV10", "starting_structure": "a calculated one from the Alexandria database"}, "values": {"plasma_frequency_eV": 2.04, "rms_fermi_velocity_1e5_m_per_s": 2.51, "resistivity_times_mean_free_path_1e-16_ohm_m2": 32.3, "lowest_plasma_frequency_eV": 1.35, "highest_plasma_frequency_eV": 2.67, "resistivity_times_mean_free_path_along_best_axis_1e-16_ohm_m2": 21.0, "resistivity_times_mean_free_path_along_worst_axis_1e-16_ohm_m2": 64.7}, "ground_state": {"method": "r²SCAN+rVV10", "program": "dft", "energy_above_hull_meV_per_atom": 51, "magnetic_order": "antiferromagnetic"}, "notes_on_the_results": {"notes": ["The plasma frequency is 2.67 eV along a, 1.90 along b and 1.35 along c, with a root mean square of 2.04. On their own k-mesh, these sums have 0.65 states per eV and atom at the Fermi level.", "The resistivity times λ is 21.0 × 10⁻¹⁶ Ω m² along a, 33.4 along b and 64.7 along c, with a harmonic mean of 32.3."]}, "run_times": {"this_property": ["r²SCAN+rVV10 single point with band energies, 5 runs (8 atoms, 420 k-points, spin-polarised): from 16 s (bands at 78 k-points) to 30 s (bands at 320 k-points) on 16 vCPUs (AMD EPYC), summing to 1.9 min.", "BoltzTraP2, band interpolation and Boltzmann transport, 3 runs (8 atoms): from 4 s (16 bands, 180 irreducible k-points) to 7 s (18 bands, 78 irreducible k-points) on 4 vCPUs (Intel Xeon), summing to 17 s.", "Together these used 31 vCPU-minutes."]}}